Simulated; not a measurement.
{"formula": "NpOCl", "space_group": "R-3m", "property": "effective masses", "method": {"name": "r²SCAN+rVV10 without spin–orbit coupling or phonons, as the bare bands' conductivity masses, averaged over each edge's carriers at 300 K", "program": "The DFT code and BoltzTraP2 26.3.1"}, "notes": ["A carrier's mass is the harmonic mean over directions.", "The distance to the next band is the least at one k-point, among the states within 0.1 eV of the edge.", "The masses are averaged over magnetic domains.", "The moments are held in their order, which a real crystal may have lost at 300 K. Another order, even of nearly the same energy, can halve or double a heavy mass.", "In reality an actinide's 5f bands are much changed by spin–orbit coupling and by correlation, which are left out, so the figures for any edge that is made of them are only a rough guide.", "The remaining notes are on the crystal's structure and ground state.", "A partly filled 5f shell has several states in r²SCAN, and a calculation can end in one that is up to 0.1 eV per atom above the lowest, with another gap and another ranking of the magnetic orders.", "The ground state's moments on neptunium are the spins alone, without the orbital moments that spin–orbit coupling brings. The real moments on neptunium, and their order, may be quite different, or they may vanish.", "r²SCAN puts the filled 5f levels of neptunium too high and the empty ones too low, so the real gap may be much wider than r²SCAN's, as it was by 1.5 to 2 eV in our tests of three dioxides.", "With spin–orbit coupling a gap in r²SCAN+rVV10 is usually too narrow, so it needn't be nearer the real one than the gap without.", "r²SCAN+rVV10 can choose the wrong magnetic order, or give one to a crystal that really has none."], "caution": "Some of these results are doubtful; see the notes after them.", "values": {"electron_mass_mₑ": 1.7, "electron_masses_by_direction_mₑ": {"in the ab plane": 1.2, "along c": 34}, "electron_density_of_states_mass_mₑ": 3.6, "effective_density_of_conduction_states_at_300_K_per_cm3": 1.7e+20, "distance_to_the_next_conduction_band_of_its_spin_eV": 0.29, "hole_mass_mₑ": 10, "hole_masses_by_direction_mₑ": {"in the ab plane": 7.4, "along c": 45}, "hole_density_of_states_mass_mₑ": 9.3, "effective_density_of_valence_states_at_300_K_per_cm3": 7.2e+20, "distance_to_the_next_valence_band_of_its_spin_eV": 0.0}, "structure": {"cell": {"a": 3.939, "c": 28.328}, "sites": [["Np", "6c", 0, 0, 0.2196], ["O", "6c", 0, 0, 0.1359], ["Cl", "6c", 0, 0, 0.3842]], "relaxed_in": "r²SCAN+rVV10", "starting_structure": "a calculated one from the Open Quantum Materials Database"}, "ground_state": {"method": "r²SCAN+rVV10", "program": "dft", "energy_above_hull_meV_per_atom": 100, "magnetic_order": "antiferromagnetic"}, "notes_on_the_results": {"notes": ["The gap of these bands, 1.04 eV, is well under HSE06's, 2.32, so their edges may be other states than the real ones, or have other shapes.", "The magnetic cell is twice as large as the crystal's primitive cell. That folds the bands, so the next band can be the same one, brought from another wavevector.", "The remaining notes are on the crystal's structure and ground state.", "The crystal lies 100 meV per atom above another structure of this formula, one built by analogy with a form of PuOCl, in space group P4/nmm.", "In its magnetic order, a distortion strains the crystal by up to 0.6% and shifts atoms by up to 0.04 Å, which is averaged out in the structure that is given."], "on_the_method": {"known_error": "We have no test on magnets or on bands as narrow as its holes', whose masses depend strongly on the functional, and whose real carriers often hop as small polarons."}}, "run_times": {"this_property": ["r²SCAN+rVV10 single point with band energies, 5 runs (12 atoms, 160 k-points, spin-polarised): from 52 s (bands at 296 k-points) to 2.7 min (bands at 320 k-points) on 16 vCPUs, summing to 9.1 min.", "BoltzTraP2, band interpolation and Boltzmann transport (12 atoms, 20 bands, 584 irreducible k-points): 10 s on 4 vCPUs (AMD EPYC).", "Together these used 2.4 vCPU-hours."]}}